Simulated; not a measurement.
{"material": "amorphous HfZnO₃ on Si", "family": "amorphous insulators on silicon, germanium and other cubic channels", "design": {"channel": "Si", "host": "Hf", "guest": "Zn", "share": 0.5, "nitrogen": 0}, "what": "one cell of amorphous HfZnO₃", "formula": "Hf23Zn23O69", "method": "Quenched from the melt with the learned potential PET-MAD, which also gave the vibrations, and relaxed with its cell in r²SCAN (our DFT code). The gap with vibrations is from one snapshot, so its difference from the gap at rest is noisy. A gap is at Γ. It passes over one filled level for every 20 anions, and up to as many empty ones that are spread over fewer than ten atoms. The optical permittivity is from r²SCAN in VASP.", "check_against_measurements": {"summary": "This method failed its check, against internal photoemission from one group on 12 channels and photoemission from seven groups on silicon. Between channels, a change in the insulator's conduction edge over the channel's valence edge was 0.68 eV off (root mean square), where 0.5 was allowed and predicting no change gives 0.70. A change of insulator was 0.69 eV off for electrons, against 0.64, and 0.87 for holes, against 0.92. Without silica, both were about twice as far off as predicting no change. Against internal photoemission, the conduction edges of insulators other than silica lay 0.5 eV too low on silicon, on average, and 0.5 eV too high on germanium. Barriers for holes were 0.7 eV too high on average, and Al₂O₃'s and HfO₂'s on silicon 0.9 to 2.3 eV too high. Nine of the alloy channels weren't compared, SiGe among them. The channel's gap, which the barrier for electrons subtracts, is unchecked, as are the density, the permittivity and the bonds.", "properties": {}}, "caveats": ["By our own rule, a cell is partly crystallised if its cations' strongest Bragg peak is over half a perfect crystal's. Glassy ones have 0.15 to 0.4 of it, and some lie between.", "The hybrid's gaps of these glasses can miss those of real films by about 2 eV either way. Silica's is 9.9 eV against a measured 8.9 (Afanas'ev and Stesmans, 2000)."], "quench_ps": 15.0, "partly_crystallised": false, "density_g_cm3": 7.4, "optical_permittivity_zz": 3.876, "gap_ev": {"r2scan": 3.213, "hse06": 4.403, "dielectric_dependent_pbe0": 5.218, "dielectric_dependent_pbe0_with_vibrations": 5.063}, "cations": {"Hf": {"anions_around": 6.13, "median_bond_angstrom": 2.104}, "Zn": {"anions_around": 4.174, "median_bond_angstrom": 2.005}}, "largest_force_left_ev_angstrom": 0.014, "structure_from_learned_potential": {"lattice_angstrom": [[11.521, 0.0, 0.0], [0.0, 11.521, 0.0], [0.0, 0.0, 11.521]], "sites_fractional": [["O", 0.9824, 0.4756, 0.5277], ["Hf", 0.0345, 0.4218, 0.7922], ["O", 0.5947, 0.3149, 0.2021], ["O", 0.3758, 0.1504, 0.3235], ["Hf", 0.2069, 0.573, 0.0102], ["O", 0.8509, 0.628, 0.0154], ["Zn", 0.6606, 0.7021, 0.1929], ["Zn", 0.068, 0.9879, 0.3764], ["Zn", 0.6301, 0.9035, 0.4866], ["O", 0.5955, 0.01, 0.7467], ["O", 0.4212, 0.6969, 0.7102], ["Hf", 0.8185, 0.6358, 0.8432], ["O", 0.0565, 0.3721, 0.202], ["Zn", 0.6836, 0.4069, 0.7276], ["O", 0.0279, 0.1617, 0.3848], ["Zn", 0.4482, 0.006, 0.2866], ["Hf", 0.4877, 0.8698, 0.7395], ["Zn", 0.9842, 0.9099, 0.8352], ["O", 0.3742, 0.943, 0.1475], ["Zn", 0.0792, 0.8542, 0.1142], ["O", 0.8808, 0.9669, 0.3713], ["O", 0.8223, 0.6525, 0.6485], ["O", 0.2117, 0.7595, 0.5489], ["O", 0.5839, 0.3597, 0.4248], ["O", 0.8596, 0.3848, 0.7362], ["Zn", 0.8611, 0.0331, 0.5395], ["O", 0.0259, 0.999, 0.5628], ["O", 0.163, 0.5382, 0.3826], ["Zn", 0.871, 0.3511, 0.5574], ["O", 0.0218, 0.1674, 0.1161], ["O", 0.2178, 0.7823, 0.0584], ["Zn", 0.6662, 0.1963, 0.0938], ["O", 0.4769, 0.9079, 0.4198], ["O", 0.8353, 0.395, 0.1778], ["O", 0.3643, 0.5998, 0.0979], ["O", 0.7438, 0.5395, 0.4248], ["O", 0.1374, 0.5524, 0.6591], ["Hf", 0.8819, 0.7974, 0.3298], ["Zn", 0.203, 0.4585, 0.2421], ["O", 0.2103, 0.107, 0.6431], ["O", 0.8365, 0.32, 0.3927], ["Hf", 0.2945, 0.5745, 0.7381], ["Hf", 0.4729, 0.4638, 0.1517], ["O", 0.5944, 0.508, 0.6123], ["Hf", 0.3545, 0.3386, 0.9058], ["Hf", 0.3221, 0.1309, 0.4884], ["Zn", 0.9193, 0.5505, 0.4023], ["O", 0.2111, 0.2718, 0.4744], ["O", 0.4981, 0.6516, 0.4623], ["O", 0.5456, 0.1185, 0.003], ["O", 0.9802, 0.7161, 0.464], ["Hf", 0.9433, 0.5253, 0.1238], ["O", 0.6737, 0.5436, 0.8342], ["O", 0.0434, 0.815, 0.7059], ["Zn", 0.4937, 0.2573, 0.3249], ["Hf", 0.4706, 0.4814, 0.4734], ["O", 0.3078, 0.7496, 0.3306], ["O", 0.21, 0.4486, 0.8527], ["O", 0.7861, 0.1778, 0.9608], ["O", 0.3638, 0.9112, 0.632], ["Hf", 0.6839, 0.6562, 0.5421], ["Hf", 0.9385, 0.2488, 0.2602], ["O", 0.3932, 0.438, 0.3083], ["Hf", 0.1636, 0.4359, 0.5218], ["Hf", 0.7109, 0.4129, 0.3051], ["O", 0.483, 0.3736, 0.0099], ["O", 0.438, 0.8818, 0.9063], ["O", 0.6083, 0.7983, 0.6293], ["O", 0.4176, 0.4724, 0.8037], ["Zn", 0.2606, 0.1105, 0.8138], ["O", 0.9029, 0.6243, 0.2609], ["Zn", 0.7351, 0.9523, 0.8278], ["O", 0.7314, 0.7784, 0.4246], ["Zn", 0.5353, 0.5839, 0.7624], ["Hf", 0.1011, 0.2931, 0.0306], ["O", 0.6161, 0.5446, 0.2103], ["Zn", 0.8226, 0.8216, 0.0263], ["O", 0.2278, 0.2134, 0.9481], ["O", 0.4658, 0.1711, 0.5554], ["O", 0.7021, 0.052, 0.4965], ["Hf", 0.5392, 0.9544, 0.0585], ["O", 0.105, 0.6004, 0.143], ["Hf", 0.3586, 0.7726, 0.1676], ["Hf", 0.3797, 0.7853, 0.4876], ["O", 0.6014, 0.0199, 0.215], ["Hf", 0.8487, 0.2041, 0.8032], ["O", 0.4014, 0.208, 0.8056], ["Hf", 0.1736, 0.9203, 0.6295], ["O", 0.9669, 0.9234, 0.0121], ["O", 0.6746, 0.2385, 0.7419], ["O", 0.528, 0.7803, 0.1372], ["O", 0.2517, 0.4056, 0.0758], ["Zn", 0.6127, 0.1375, 0.6118], ["O", 0.9763, 0.5885, 0.7969], ["O", 0.3303, 0.4787, 0.5735], ["Zn", 0.8918, 0.0778, 0.051], ["O", 0.7844, 0.8094, 0.1881], ["O", 0.0589, 0.8418, 0.279], ["O", 0.0347, 0.4575, 0.9797], ["O", 0.9016, 0.1924, 0.6121], ["Zn", 0.7387, 0.0358, 0.3059], ["O", 0.236, 0.675, 0.866], ["O", 0.8272, 0.8039, 0.8444], ["Hf", 0.0021, 0.6684, 0.6314], ["O", 0.8762, 0.0331, 0.7814], ["O", 0.0034, 0.264, 0.875], ["Hf", 0.07, 0.1761, 0.5592], ["O", 0.8073, 0.1467, 0.1976], ["O", 0.6884, 0.9162, 0.9836], ["O", 0.0925, 0.3259, 0.6553], ["Zn", 0.1423, 0.7119, 0.3767], ["O", 0.227, 0.9812, 0.4541], ["Zn", 0.5548, 0.1551, 0.8435], ["Zn", 0.2693, 0.8412, 0.906], ["O", 0.1899, 0.9545, 0.812]]}, "structure_after_r2scan": {"lattice_angstrom": [[11.488, 0.172, -0.395], [0.172, 11.437, -0.006], [-0.395, -0.006, 11.481]], "sites_fractional": [["O", 0.9818, 0.4749, 0.5318], ["Hf", 0.0373, 0.4159, 0.7964], ["O", 0.5808, 0.3055, 0.2279], ["O", 0.3582, 0.1619, 0.3196], ["Hf", 0.2061, 0.5708, 0.0132], ["O", 0.8681, 0.6303, 0.0129], ["Zn", 0.6592, 0.6894, 0.1742], ["Zn", 0.0629, 0.9858, 0.3764], ["Zn", 0.6233, 0.9211, 0.4813], ["O", 0.5975, 0.0187, 0.7312], ["O", 0.4327, 0.7038, 0.7485], ["Hf", 0.8211, 0.6454, 0.8404], ["O", 0.0619, 0.3695, 0.2049], ["Zn", 0.6921, 0.4126, 0.7201], ["O", 0.0314, 0.1611, 0.382], ["Zn", 0.4391, 0.0258, 0.2665], ["Hf", 0.5004, 0.8736, 0.7598], ["Zn", 0.989, 0.9128, 0.8256], ["O", 0.3702, 0.943, 0.1327], ["Zn", 0.0838, 0.8451, 0.1318], ["O", 0.8793, 0.9667, 0.366], ["O", 0.8106, 0.6693, 0.6535], ["O", 0.2308, 0.754, 0.5522], ["O", 0.5894, 0.378, 0.4373], ["O", 0.8649, 0.3809, 0.7286], ["Zn", 0.8652, 0.0251, 0.5561], ["O", 0.0349, 0.9982, 0.5542], ["O", 0.1536, 0.5397, 0.3931], ["Zn", 0.8715, 0.3519, 0.5533], ["O", 0.023, 0.1672, 0.1181], ["O", 0.2136, 0.7777, 0.0609], ["Zn", 0.6348, 0.1826, 0.1237], ["O", 0.4603, 0.9521, 0.4246], ["O", 0.8337, 0.4011, 0.1829], ["O", 0.3666, 0.5991, 0.1005], ["O", 0.7449, 0.5491, 0.4227], ["O", 0.1398, 0.5575, 0.6627], ["Hf", 0.8696, 0.7987, 0.3281], ["Zn", 0.2068, 0.4586, 0.2567], ["O", 0.2234, 0.0987, 0.6394], ["O", 0.8362, 0.3149, 0.39], ["Hf", 0.3008, 0.5831, 0.7447], ["Hf", 0.4565, 0.4459, 0.157], ["O", 0.5958, 0.5251, 0.6193], ["Hf", 0.3576, 0.3331, 0.9023], ["Hf", 0.3297, 0.115, 0.485], ["Zn", 0.9224, 0.5534, 0.3994], ["O", 0.2145, 0.2684, 0.4808], ["O", 0.4925, 0.658, 0.4531], ["O", 0.5664, 0.1056, 0.9911], ["O", 0.9674, 0.7162, 0.4667], ["Hf", 0.9515, 0.5205, 0.1297], ["O", 0.6924, 0.5365, 0.8444], ["O", 0.0478, 0.8066, 0.6982], ["Zn", 0.4899, 0.2561, 0.3656], ["Hf", 0.4653, 0.4915, 0.4802], ["O", 0.3113, 0.7601, 0.3286], ["O", 0.215, 0.4528, 0.857], ["O", 0.7996, 0.1104, 0.9224], ["O", 0.3644, 0.9158, 0.6433], ["Hf", 0.6726, 0.6671, 0.5334], ["Hf", 0.9376, 0.2513, 0.2557], ["O", 0.3816, 0.4414, 0.318], ["Hf", 0.1678, 0.4343, 0.532], ["Hf", 0.7058, 0.4161, 0.3093], ["O", 0.4864, 0.3546, 0.0181], ["O", 0.3957, 0.9354, 0.8932], ["O", 0.5746, 0.8085, 0.6038], ["O", 0.424, 0.4715, 0.8129], ["Zn", 0.28, 0.0903, 0.8255], ["O", 0.9013, 0.6271, 0.255], ["Zn", 0.739, 0.9656, 0.8356], ["O", 0.7204, 0.7902, 0.4172], ["Zn", 0.5443, 0.5809, 0.7864], ["Hf", 0.1123, 0.2838, 0.0373], ["O", 0.6031, 0.5378, 0.2027], ["Zn", 0.8481, 0.81, 0.0316], ["O", 0.2375, 0.2087, 0.9513], ["O", 0.4747, 0.1902, 0.535], ["O", 0.7082, 0.0618, 0.4881], ["Hf", 0.5224, 0.945, 0.0389], ["O", 0.1126, 0.5963, 0.1507], ["Hf", 0.36, 0.7703, 0.1689], ["Hf", 0.3856, 0.8115, 0.4907], ["O", 0.5951, 0.0255, 0.208], ["Hf", 0.8587, 0.1928, 0.7853], ["O", 0.4044, 0.2057, 0.8008], ["Hf", 0.1772, 0.9135, 0.6307], ["O", 0.9764, 0.9193, 0.0199], ["O", 0.6826, 0.2431, 0.7385], ["O", 0.5253, 0.7809, 0.1249], ["O", 0.2651, 0.4024, 0.0859], ["Zn", 0.6188, 0.1402, 0.6065], ["O", 0.974, 0.5839, 0.7984], ["O", 0.3335, 0.4835, 0.5834], ["Zn", 0.8968, 0.0702, 0.0579], ["O", 0.7724, 0.81, 0.172], ["O", 0.0536, 0.8336, 0.2901], ["O", 0.0441, 0.4501, 0.9838], ["O", 0.9135, 0.1936, 0.6097], ["Zn", 0.7366, 0.0467, 0.3085], ["O", 0.2342, 0.6768, 0.8717], ["O", 0.8357, 0.8175, 0.8582], ["Hf", 0.9926, 0.662, 0.6319], ["O", 0.8735, 0.019, 0.7345], ["O", 0.0038, 0.2578, 0.879], ["Hf", 0.0804, 0.1763, 0.559], ["O", 0.8043, 0.1485, 0.1879], ["O", 0.6132, 0.8634, 0.9119], ["O", 0.1043, 0.3239, 0.6638], ["Zn", 0.1515, 0.7128, 0.3865], ["O", 0.2324, 0.9649, 0.4523], ["Zn", 0.566, 0.1599, 0.8345], ["Zn", 0.2512, 0.8443, 0.9086], ["O", 0.1647, 0.96, 0.8112]]}, "run_times": ["r²SCAN and HSE06 on the channel's crystal in our DFT code (8 atoms): 26 s on 16 vCPUs (Intel Xeon).", "melt, quench and vibrations of the glass with PET-MAD, 6 runs (115 atoms): 2,592 to 3,859 s each on 4 vCPUs (AMD EPYC).", "r²SCAN relaxation of the glass in our DFT code, 6 runs (115 atoms): 152 to 586 s each on 16 vCPUs (AMD EPYC, Intel Xeon).", "levels of the glass in our DFT code, once with HSE06 and twice with dielectric-dependent PBE0, 6 runs (115 atoms): 566 to 1,072 s each on 16 vCPUs (AMD EPYC, Intel Xeon).", "melt and quench of the insulator on the channel with PET-MAD, 10 runs (229 atoms): 698 to 1,132 s each on 16 vCPUs (AMD EPYC, Intel Xeon).", "r²SCAN relaxation of the stack in our DFT code, 10 runs (229 atoms): 133 to 486 s each on 16 vCPUs (AMD EPYC, Intel Xeon)."]}